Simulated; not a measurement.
{"formula": "K2CrO4", "space_group": "Pnma", "property": "the optical frequencies, with the atoms that move in each", "method": {"name": "lattice dynamics at Γ, starting from the crystal as relaxed in r²SCAN0", "program": "our DFT code", "run_in": "r²SCAN0", "as_run": ["Our DFT code calculated the vibrations at Γ by perturbation theory in r²SCAN0, for the relaxed crystal. The force constants come from a coarser k-mesh than usual, and are corrected by the change that r²SCAN shows between the two."], "in_general": "The harmonic frequencies at the zone centre of the primitive cell are calculated in the ground state's own method and magnetic order, for a metal or an insulator. They leave out the longitudinal shift, anharmonicity and the rest of the zone, so they can't show that a crystal is stable. Against 15 or more crystals' measurements, r²SCAN's and HSE06's highest frequency was typically 2 or 3% off, more if soft. Our DFT code gives the force constants, or VASP the forces on displaced atoms, from which our own scripts take them. The scripts impose the crystal's symmetry and the acoustic sum rule, and find the modes."}, "notes": ["Our DFT code calculated the vibrations at Γ by perturbation theory in r²SCAN0, for the relaxed crystal. The force constants come from a coarser k-mesh than usual, and are corrected by the change that r²SCAN shows between the two."], "structure": {"cell": {"a": 7.596, "b": 5.836, "c": 10.31}, "sites": [["K", "4c", 0.0118, 0.25, 0.199], ["K", "4c", 0.3355, 0.25, 0.916], ["Cr", "4c", 0.2719, 0.25, 0.5782], ["O", "4c", 0.2003, 0.25, 0.4297], ["O", "4c", 0.4841, 0.25, 0.5805], ["O", "8d", 0.1978, 0.0236, 0.6508]], "relaxed_in": "r²SCAN0", "starting_structure": "a measured one from the Crystallography Open Database"}, "values": {"lowest_optical_vibration_at_Γ_in_cm⁻¹": 22, "highest_vibration_at_Γ_without_the_longitudinal_shift_in_cm⁻¹": 1021}, "notes_on_the_results": {"notes": ["Optical vibrations at Γ in cm⁻¹, each with the element that has the largest share of its kinetic energy: 22 (57% O), 35 (57% O), 47 (74% O), 55 (55% O), 59 (90% O), 60 (39% K), 65 (73% O), 71 (59% O), 71 (60% K), 81 (57% O), 85 (79% K), 88 (39% O), 89 (36% O), 92 (79% O), 95 (82% K), 96 (75% K), 99 (46% O), 99 (58% K), 111 (60% K), 111 (75% O), 113 (68% K), 114 (39% O), 114 (70% K), 114 (90% O), 115 (51% O), 120 (68% K), 122 (52% O), 123 (64% O), 123 (76% K), 126 (66% O), 134 (55% K), 138 (89% K), 142 (62% K), 144 (50% K), 146 (69% K), 146 (57% K), 147 (59% K), 148 (74% K), 159 (73% K), 161 (78% K), 167 (84% K), 167 (67% K), 174 (61% K), 181 (83% K), 182 (90% K), 369 (100% O), 371 (99% O), 375 (99% O), 375 (100% O), 376 (100% O), 380 (100% O), 380 (99% O), 386 (100% O), 415 (76% O), 418 (76% O), 419 (78% O), 420 (76% O), 421 (78% O), 421 (78% O), 423 (78% O), 428 (78% O), 433 (78% O), 434 (80% O), 437 (81% O), 438 (78% O), 940 (67% O), 952 (71% O), 954 (66% O), 954 (66% O), 955 (66% O), 958 (65% O), 959 (72% O), 960 (77% O), 972 (99% O), 972 (92% O), 974 (94% O), 975 (88% O), 986 (66% O), 991 (71% O), 1006 (66% O), 1021 (69% O). In a polar crystal these are the transverse frequencies.", "Each element's frequency in cm⁻¹, if one of its atoms moved in every primitive cell, all in step, with the other atoms held, as a root mean square over sites and directions: K 128, Cr 603 and O 545. The root mean square of all the frequencies at Γ, with the three acoustic ones as zero, is 476 cm⁻¹."]}, "run_times": {"this_calculation": ["Our DFT code, r²SCAN0 DFPT Γ-point phonons with their ground state (28 atoms, 12 k-points): 29 min on 32 vCPUs (AMD EPYC).", "Our DFT code, r²SCAN DFPT Γ-point phonons with their ground state, 2 runs (28 atoms): 8.9 min (12 k-points) and 15 min (24 k-points) on 16 vCPUs.", "Together these used 22 vCPU-hours."]}}